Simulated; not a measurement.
{"formula": "PbF2", "space_group": "Fm-3m", "property": "Seebeck coefficient against doping and temperature", "of": {"carriers": "holes"}, "method": {"name": "Boltzmann equation at a constant relaxation time, on r²SCAN's bands with spin–orbit coupling", "program": "The DFT code and BoltzTraP2 26.3.1", "known_error": "In our only tests with gaps over 1 eV in r²SCAN, on three oxides and TiCoSb, whose gaps reach 2.2 eV, it fell short of all 14 measured coefficients, typically by a third."}, "notes": ["BoltzTraP2 interpolated the bands from 156 k-points that symmetry leaves distinct, and misses further points near the edges by about 1 meV.", "Each mass is that of one parabolic band with as many holes and the same conductivity or Seebeck coefficient.", "While one sign of carrier conducts, the coefficient depends on how the relaxation time changes with energy, and not on its length. The second set of values has scattering in proportion to the density of states, which in doped crystals missed measurements by more, nearly always falling short, and sometimes had the wrong sign.", "Doping only moves the Fermi level in the static crystal's bands, which is crude at 10²¹ per cm³. Phonon drag and polarons are left out, and whether the crystal can be so doped or so heated isn't calculated.", "The remaining notes are on the crystal's structure and ground state.", "Without spin–orbit coupling, the gap in r²SCAN of a halide of Tl or Pb is typically about 10% too narrow.", "With spin–orbit coupling a gap in r²SCAN is usually too narrow, so it needn't be nearer the real one than the gap without."], "caution": "Some of these results are doubtful; see the notes after them.", "structure": {"cell": {"a": 5.921}, "sites": [["Pb", "4a", 0, 0, 0], ["F", "8c", 0.25, 0.25, 0.25]], "relaxed_in": "r²SCAN", "starting_structure": "a measured one from the Crystallography Open Database"}, "values": {"net_doping_per_cm3": [1e+18, 1e+19, 1e+20, 1e+21], "seebeck_coefficient_microvolt_per_K": {"300 K": [875, 677, 479, 281], "600 K": [916, 717, 519, 319], "900 K": [930, 732, 533, 333]}, "seebeck_coefficient_with_scattering_by_density_of_states_microvolt_per_K": {"300 K": [873, 675, 478, 290], "600 K": [964, 767, 568, 371], "900 K": [990, 792, 594, 395]}, "conductivity_over_relaxation_time_1e18_per_ohm_m_s": {"300 K": [0.0062, 0.062, 0.62, 6.2], "600 K": [0.0062, 0.062, 0.62, 6.2], "900 K": [0.0061, 0.061, 0.61, 6.1]}, "fermi_level_below_the_valence_band_top_eV": {"300 K": [-0.2, -0.14, -0.08, -0.02], "600 K": [-0.44, -0.32, -0.2, -0.08], "900 K": [-0.7, -0.52, -0.34, -0.15]}, "conductivity_mass_in_electron_masses": {"300 K": [4.6, 4.6, 4.6, 4.6], "600 K": [4.6, 4.6, 4.6, 4.6], "900 K": [4.6, 4.6, 4.6, 4.6]}, "seebeck_mass_in_electron_masses": {"300 K": [19, 19, 19, 19], "600 K": [13, 13, 13, 13], "900 K": [9.8, 9.8, 9.8, 9.5]}, "highest_power_factor_over_relaxation_time_1e10_W_per_m_K2_s": {"300 K": 49, "600 K": 63, "900 K": 68}, "doping_at_that_power_factor_per_cm3": {"300 K": 1e+21, "600 K": 1e+21, "900 K": 1e+21}, "seebeck_coefficient_at_that_power_factor_microvolt_per_K": {"300 K": 281, "600 K": 319, "900 K": 333}, "gap_of_these_bands_eV": 4.52}, "ground_state": {"method": "r²SCAN", "program": "dft", "energy_above_hull_meV_per_atom": 0, "magnetic_order": "none"}, "notes_on_the_results": {"notes": ["The bands have a gap of 4.52 eV, against a gap of 4.93 eV without spin–orbit coupling.", "Within 0.3 eV of their top, the valence bands have maxima at W (6 valleys). Valleys with a barrier of under 15 meV between them count as one.", "The highest power factor is sought among the dopings of 10¹⁷ to 10²¹ per cm³ that give the coefficient the carriers' own sign, and leave the Fermi level within 0.5 eV of the gap. At 300, 600 and 900 K it is still rising at one of those limits."]}, "run_times": {"this_property": ["r²SCAN+SOC single point with band energies, 3 runs (3 atoms, 6×6×6 k-mesh): from 5 s (bands at 19 k-points) to 6 s (bands at 142 k-points) on 4 vCPUs, summing to 17 s.", "BoltzTraP2, band interpolation and Boltzmann transport (3 atoms, 2 bands, 156 irreducible k-points): 5 s on 4 vCPUs (AMD EPYC).", "BoltzTraP2, band interpolation and search for valleys (3 atoms, 2 bands, 156 irreducible k-points): 4 s on 4 vCPUs (AMD EPYC).", "Together these used 1.7 vCPU-minutes."]}}